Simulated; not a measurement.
{"material": "Gd on diamond(111)", "family": "contacts to diamond", "design": {"semiconductor": "diamond", "face": "(111)", "contact": "Gd", "termination": null}, "name": "Gd on diamond(111)", "semiconductor": "diamond", "semiconductor_face": "(111)", "contact": "Gd", "contact_structure": "hcp", "contact_space_group": "P6_3/mmc", "spin": "none, so any magnetic order is left out", "terminating_element": null, "segregated_element": null, "method": "Periodic cells of alternating semiconductor and contact, each with two interfaces and its own orientation of the contact, which takes the strain. The learned potential PET-MAD chose each cell's endings and arrangement. Our DFT code then relaxed all but the semiconductor's middle in r²SCAN (PAW, 480 eV). A barrier joins r²SCAN's Fermi level to the bulk's HSE06 band edges through the electrostatic potential in that middle, with spin–orbit coupling in the valence edge. It and the interface energy are means of the cell's two interfaces. The interface energy is against the bulk semiconductor and the strained contact, whose strain energy is the learned potential's, at the chemical potentials given, which are in the middle of any range that is left free, and against the pure element for any added atoms. That with no reservoir has each cell at the potentials that favour it least, of those that the two crystals allow. A relaxation has settled once its forces are under 0.12 eV/Å and the next step promises under 0.03 eV, or once they are under 0.35 eV/Å and two steps have gained under 0.03 eV.", "check_against_measurements": {"summary": "This method failed its comparison with measurements on such contacts. Against published hole barriers of 38 contacts on bare or terminated diamond, it was 0.62 eV off (root mean square), and 0.31 eV too high on average. The difference between two contacts or terminations was 0.66 eV off, which ties with the 0.67 eV of predicting none. Compounds and interface energies are unchecked. That comparison came before terminated faces were made to keep their order, and a rerun of most of those cases was no better. The calculated gap is 5.30 eV, against a measured 5.47 (as quoted by Baumann and Nemanich, Journal of Applied Physics 83, 2072, 1998). So these values are this method's, and aren't known to be a real contact's.", "properties": {}}, "known_limit": "Where our DFT code holds a lanthanide's 4f shell in the core, it uses pslibrary's PAW files with an added f projector. That projector was set by agreement with VASP, so a repeat in VASP isn't wholly independent.", "notes": ["the 4f electrons of Gd are held in the core, as for a trivalent atom", "every interface is clean and at 0 K; the search lets the outer 3 to 4 Å of each crystal mix, which for a reactive metal can take up most or all of the contact, as that may be only 11 Å thick", "the search is short and can miss the lowest arrangement, and the barriers have no image lowering or band bending", "the k-mesh is shifted to leave out the zone's centre, so states at a band's very edge aren't sampled; a negative barrier means that the Fermi level lies in the band, and its size is rough", "VASP supplied the band edges' small steps from the k-mesh to the true extrema, and the spin–orbit shift", "the learned potential was given Y in place of Gd"], "electron_barrier_eV": 3.94, "hole_barrier_eV": 1.36, "hse06_band_gap_eV": 5.3, "interface_energy_J_per_m2": 1.9, "interface_energy_with_no_reservoir_J_per_m2": 1.9, "values_are": "means over the cells", "cells_without_a_result": 0, "barrier_standard_error_eV": 0.1, "barrier_standard_error_is": "from the 0.14 eV by which such a contact's cells usually scatter", "chemical_potentials_against_the_elements_eV": {"C": 0.0, "Gd": 0.0}, "cells": [{"contact_face": "(0001)", "contact_strains_percent": [2.9, 2.9], "area_angstrom2": 49.4, "formula": "C180Gd24", "electron_barrier_eV": 3.93, "hole_barrier_eV": 1.36, "interface_energy_J_per_m2": 1.88, "k_mesh": [4, 4, 1], "largest_force_eV_per_angstrom": 0.165, "relaxation_settled": true, "thickest_mixed_layer_angstrom": 0.0, "contact_atoms": 24, "contact_atoms_over_3.6_angstrom_from_the_semiconductors": 16, "structure_from_the_learned_potential": {"lattice_angstrom": [[7.553, 0.0, 0.0], [-3.777, 6.541, 0.0], [-3.275, 3.204, 37.443]], "species": ["Gd", "Gd", "Gd", "Gd", "Gd", "Gd", "Gd", "Gd", "C", "C", "C", "C", "C", "C", "C", "C", "C", "C", "C", "C", "C", "C", "C", "C", "C", "C", "C", "C", "C", "C", "C", "C", "C", "C", "C", "C", "C", "C", "C", "C", "C", "C", "C", "C", "C", "C", "C", "C", "C", "C", "C", "C", "C", "C", "C", "C", "C", "C", "C", "C", "C", "C", "C", "C", "C", "C", "C", "C", "C", "C", "C", "C", "C", "C", "C", "C", "C", "C", "C", "C", "C", "C", "C", "C", "C", "C", "C", "C", "C", "C", "C", "C", "C", "C", "C", "C", "C", "C", "C", "C", "C", "C", "C", "C", "C", "C", "C", "C", "C", "C", "C", "C", "C", "C", "C", "C", "C", "C", "C", "C", "C", "C", "C", "C", "C", "C", "C", "C", "C", "C", "C", "C", "C", "C", "C", "C", "C", "C", "C", "C", "C", "C", "C", "C", "C", "C", "C", "C", "C", "C", "C", "C", "C", "C", "C", "C", "C", "C", "C", "C", "C", "C", "C", "C", "C", "C", "C", "C", "C", "C", "C", "C", "C", "C", "C", "C", "C", "C", "C", "C", "C", "C", "C", "C", "C", "C", "C", "C", "Gd", "Gd", "Gd", "Gd", "Gd", "Gd", "Gd", "Gd", "Gd", "Gd", "Gd", "Gd", "Gd", "Gd", "Gd", "Gd"], "cartesian_positions_angstrom": [[1.314, 1.488, -15.548], [-0.565, 4.745, -15.552], [3.2, 4.75, -15.545], [5.093, 1.482, -15.476], [3.304, 0.44, -12.546], [5.082, 3.514, -12.549], [6.844, 0.454, -12.542], [1.299, 3.642, -12.364], [3.774, 2.182, -10.589], [1.259, 6.537, -10.584], [6.292, 2.182, -10.582], [-0.032, 4.374, -10.558], [1.256, 2.147, -10.554], [2.546, 4.38, -10.544], [-1.28, 6.532, -10.472], [-2.52, 4.384, -10.466], [-3.758, 6.527, -10.461], [-0.011, 2.898, -10.084], [1.256, 5.097, -10.083], [2.526, 2.902, -10.085], [3.778, 0.727, -10.06], [6.291, 0.727, -10.057], [5.033, 2.904, -10.061], [-1.263, 5.092, -10.022], [1.258, 0.722, -10.02], [3.78, 5.088, -10.017], [-0.001, 2.911, -8.477], [1.262, 5.081, -8.477], [2.522, 2.915, -8.478], [3.778, 0.736, -8.47], [6.291, 0.738, -8.465], [5.04, 2.893, -8.471], [-1.251, 5.088, -8.452], [1.264, 0.726, -8.45], [3.77, 5.086, -8.451], [1.259, 3.63, -7.974], [-1.259, 3.636, -7.962], [2.514, 5.818, -7.962], [0.008, 1.458, -7.962], [0.009, 5.813, -7.965], [5.033, 1.448, -7.955], [3.783, 3.632, -7.964], [2.514, 1.464, -7.963], [-2.518, 5.807, -7.946], [-1.259, 3.634, -6.415], [1.261, 3.636, -6.422], [3.775, 3.624, -6.419], [2.514, 5.82, -6.417], [0.0, 1.453, -6.416], [2.52, 1.458, -6.417], [-2.514, 5.819, -6.41], [0.002, 5.813, -6.418], [5.038, 1.454, -6.408], [2.519, 4.364, -5.908], [-1.255, 2.183, -5.9], [0.002, 4.36, -5.901], [2.523, 0.005, -5.902], [1.259, 2.183, -5.906], [-2.522, 4.359, -5.908], [5.032, 0.0, -5.901], [3.777, 6.541, -5.899], [3.777, 2.178, -5.893], [1.259, 2.178, -4.367], [-2.516, 4.358, -4.368], [-1.255, 2.179, -4.364], [5.038, -0.002, -4.364], [0.003, 4.36, -4.358], [2.52, 4.358, -4.369], [7.555, -0.0, -4.361], [-1.255, 6.541, -4.363], [3.78, 2.181, -4.356], [5.042, 2.906, -3.85], [3.779, 5.086, -3.853], [6.296, 0.726, -3.849], [0.003, 2.905, -3.85], [-1.26, 5.087, -3.853], [1.263, 0.726, -3.852], [2.517, 2.905, -3.852], [1.265, 5.087, -3.852], [3.781, 0.726, -3.851], [5.036, 2.907, -2.313], [3.777, 5.088, -2.313], [6.294, 0.727, -2.313], [0.0, 2.907, -2.313], [-1.259, 5.088, -2.313], [1.259, 0.727, -2.313], [2.518, 2.907, -2.313], [1.259, 5.088, -2.313], [3.777, 0.727, -2.313], [-1.259, 3.634, -1.799], [-2.518, 5.814, -1.799], [0.0, 1.454, -1.799], [1.259, 3.634, -1.799], [0.0, 5.814, -1.799], [2.518, 1.454, -1.799], [3.777, 3.634, -1.799], [2.518, 5.814, -1.799], [5.036, 1.454, -1.799], [-1.259, 3.634, -0.257], [-2.518, 5.814, -0.257], [0.0, 1.454, -0.257], [1.259, 3.634, -0.257], [0.0, 5.814, -0.257], [2.518, 1.454, -0.257], [3.777, 3.634, -0.257], [2.518, 5.814, -0.257], [5.036, 1.454, -0.257], [0.0, 4.361, 0.257], [-1.259, 6.541, 0.257], [1.259, 2.18, 0.257], [2.518, 4.361, 0.257], [1.259, 6.541, 0.257], [3.777, 2.18, 0.257], [5.036, 4.361, 0.257], [0.0, 0.0, 0.257], [-1.259, 2.18, 0.257], [0.0, 4.361, 1.799], [-1.259, 6.541, 1.799], [1.259, 2.18, 1.799], [2.518, 4.361, 1.799], [1.259, 6.541, 1.799], [3.777, 2.18, 1.799], [5.036, 4.361, 1.799], [0.0, 0.0, 1.799], [-1.259, 2.18, 1.799], [1.259, 5.088, 2.313], [3.777, 0.727, 2.313], [2.518, 2.907, 2.313], [3.777, 5.088, 2.313], [6.294, 0.727, 2.313], [5.036, 2.907, 2.313], [-1.259, 5.088, 2.313], [1.259, 0.727, 2.313], [0.0, 2.907, 2.313], [1.259, 5.085, 3.85], [3.776, 0.732, 3.854], [2.52, 2.907, 3.848], [3.775, 5.085, 3.85], [6.296, 0.728, 3.853], [5.032, 2.907, 3.849], [-1.262, 5.084, 3.852], [1.255, 0.727, 3.853], [-0.001, 2.906, 3.854], [5.036, 1.457, 4.37], [-1.263, 3.629, 4.362], [-0.002, 5.815, 4.357], [3.778, 3.633, 4.365], [-2.521, 5.812, 4.365], [1.261, 3.63, 4.363], [0.0, 1.456, 4.372], [2.519, 5.813, 4.362], [2.512, 1.456, 4.368], [-0.003, 5.817, 5.892], [5.031, 1.451, 5.914], [-1.258, 3.63, 5.907], [2.518, 1.45, 5.915], [3.778, 3.64, 5.909], [1.252, 3.63, 5.906], [2.527, 5.811, 5.908], [-2.529, 5.812, 5.911], [-0.001, 1.457, 5.924], [5.042, -0.005, 6.396], [-0.005, 4.361, 6.406], [2.507, -0.006, 6.402], [3.774, 2.195, 6.418], [1.26, 2.179, 6.424], [-1.265, 2.178, 6.426], [-0.003, 0.006, 6.427], [-2.52, 4.354, 6.423], [2.519, 4.352, 6.419], [5.03, -0.002, 7.957], [2.52, -0.002, 7.969], [-0.0, 4.36, 7.971], [3.777, 2.182, 8.006], [2.521, 4.358, 8.006], [5.031, 4.358, 8.012], [1.269, 2.185, 8.028], [6.283, 2.183, 8.031], [3.776, 6.533, 8.03], [1.243, 5.097, 8.407], [3.778, 0.706, 8.408], [-1.241, 5.095, 8.421], [6.263, 0.706, 8.488], [1.287, 0.713, 8.507], [0.003, 2.934, 8.505], [2.517, 2.906, 8.523], [5.033, 2.902, 8.533], [3.771, 5.09, 8.533], [-0.063, 1.415, 10.322], [3.697, 1.553, 10.505], [1.942, 4.61, 10.505], [-2.061, 4.627, 10.504], [3.697, 3.593, 13.432], [5.595, 0.33, 13.489], [1.805, 0.329, 13.5], [-0.076, 3.587, 13.498], [-1.964, 4.682, 16.275], [-0.078, 1.415, 16.298], [1.812, 4.685, 16.277], [3.703, 1.414, 16.273], [3.7, 3.597, 19.119], [5.587, 0.326, 19.121], [-0.077, 3.598, 19.121], [1.814, 0.325, 19.096]]}, "structure_relaxed_in_r2scan": {"lattice_angstrom": [[7.553, 0.0, 0.0], [-3.777, 6.541, 0.0], [-3.188, 3.248, 37.296]], "species": ["Gd", "Gd", "Gd", "Gd", "Gd", "Gd", "Gd", "Gd", "C", "C", "C", "C", "C", "C", "C", "C", "C", "C", "C", "C", "C", "C", "C", "C", "C", "C", "C", "C", "C", "C", "C", "C", "C", "C", "C", "C", "C", "C", "C", "C", "C", "C", "C", "C", "C", "C", "C", "C", "C", "C", "C", "C", "C", "C", "C", "C", "C", "C", "C", "C", "C", "C", "C", "C", "C", "C", "C", "C", "C", "C", "C", "C", "C", "C", "C", "C", "C", "C", "C", "C", "C", "C", "C", "C", "C", "C", "C", "C", "C", "C", "C", "C", "C", "C", "C", "C", "C", "C", "C", "C", "C", "C", "C", "C", "C", "C", "C", "C", "C", "C", "C", "C", "C", "C", "C", "C", "C", "C", "C", "C", "C", "C", "C", "C", "C", "C", "C", "C", "C", "C", "C", "C", "C", "C", "C", "C", "C", "C", "C", "C", "C", "C", "C", "C", "C", "C", "C", "C", "C", "C", "C", "C", "C", "C", "C", "C", "C", "C", "C", "C", "C", "C", "C", "C", "C", "C", "C", "C", "C", "C", "C", "C", "C", "C", "C", "C", "C", "C", "C", "C", "C", "C", "C", "C", "C", "C", "C", "C", "Gd", "Gd", "Gd", "Gd", "Gd", "Gd", "Gd", "Gd", "Gd", "Gd", "Gd", "Gd", "Gd", "Gd", "Gd", "Gd"], "cartesian_positions_angstrom": [[1.284, 1.477, -15.547], [-0.609, 4.726, -15.539], [3.15, 4.711, -15.545], [5.072, 1.447, -15.391], [3.272, 0.434, -12.546], [5.044, 3.5, -12.545], [6.802, 0.441, -12.548], [1.251, 3.645, -12.436], [3.773, 2.183, -10.565], [1.256, 6.54, -10.567], [6.294, 2.183, -10.565], [-0.029, 4.378, -10.528], [1.257, 2.153, -10.533], [2.54, 4.376, -10.532], [-1.281, 6.532, -10.453], [-2.521, 4.385, -10.451], [-3.76, 6.532, -10.454], [-0.008, 2.906, -10.084], [1.256, 5.095, -10.085], [2.52, 2.906, -10.086], [3.781, 0.732, -10.067], [6.283, 0.733, -10.067], [5.032, 2.902, -10.066], [-1.266, 5.092, -10.03], [1.255, 0.724, -10.034], [3.776, 5.092, -10.033], [-0.001, 2.908, -8.484], [1.256, 5.086, -8.485], [2.515, 2.908, -8.485], [3.778, 0.729, -8.478], [6.287, 0.73, -8.479], [5.035, 2.9, -8.478], [-1.256, 5.085, -8.459], [1.257, 0.729, -8.46], [3.77, 5.085, -8.46], [1.256, 3.634, -7.987], [-1.26, 3.631, -7.973], [2.511, 5.816, -7.975], [-0.004, 1.455, -7.975], [0.001, 5.815, -7.973], [5.032, 1.453, -7.977], [3.774, 3.631, -7.976], [2.516, 1.456, -7.975], [-2.52, 5.813, -7.958], [-1.262, 3.628, -6.423], [1.257, 3.631, -6.432], [3.776, 3.628, -6.425], [2.511, 5.815, -6.424], [-0.006, 1.455, -6.424], [2.519, 1.452, -6.424], [-2.519, 5.814, -6.416], [0.001, 5.817, -6.423], [5.033, 1.452, -6.421], [2.515, 4.359, -5.916], [-1.264, 2.178, -5.909], [-0.002, 4.36, -5.918], [2.516, -0.0, -5.906], [1.257, 2.178, -5.914], [-2.521, 4.358, -5.911], [5.033, 0.0, -5.909], [3.772, 6.541, -5.912], [3.775, 2.178, -5.913], [1.26, 2.179, -4.369], [-2.519, 4.36, -4.368], [-1.262, 2.179, -4.366], [5.036, 0.001, -4.366], [-0.001, 4.358, -4.373], [2.515, 4.36, -4.371], [7.551, -0.003, -4.37], [-1.26, 6.54, -4.364], [3.777, 2.177, -4.37], [5.032, 2.907, -3.854], [3.774, 5.085, -3.855], [6.295, 0.726, -3.853], [-0.002, 2.906, -3.856], [-1.259, 5.085, -3.855], [1.255, 0.725, -3.855], [2.519, 2.906, -3.856], [1.256, 5.087, -3.856], [3.776, 0.726, -3.853], [5.036, 2.907, -2.313], [3.777, 5.088, -2.313], [6.294, 0.727, -2.313], [0.0, 2.907, -2.313], [-1.259, 5.088, -2.313], [1.259, 0.727, -2.313], [2.518, 2.907, -2.313], [1.259, 5.088, -2.313], [3.777, 0.727, -2.313], [-1.259, 3.634, -1.799], [-2.518, 5.814, -1.799], [0.0, 1.454, -1.799], [1.259, 3.634, -1.799], [0.0, 5.814, -1.799], [2.518, 1.454, -1.799], [3.777, 3.634, -1.799], [2.518, 5.814, -1.799], [5.036, 1.454, -1.799], [-1.259, 3.634, -0.257], [-2.518, 5.814, -0.257], [0.0, 1.454, -0.257], [1.259, 3.634, -0.257], [0.0, 5.814, -0.257], [2.518, 1.454, -0.257], [3.777, 3.634, -0.257], [2.518, 5.814, -0.257], [5.036, 1.454, -0.257], [0.0, 4.361, 0.257], [-1.259, 6.541, 0.257], [1.259, 2.18, 0.257], [2.518, 4.361, 0.257], [1.259, 6.541, 0.257], [3.777, 2.18, 0.257], [5.036, 4.361, 0.257], [0.0, 0.0, 0.257], [-1.259, 2.18, 0.257], [0.0, 4.361, 1.799], [-1.259, 6.541, 1.799], [1.259, 2.18, 1.799], [2.518, 4.361, 1.799], [1.259, 6.541, 1.799], [3.777, 2.18, 1.799], [5.036, 4.361, 1.799], [0.0, 0.0, 1.799], [-1.259, 2.18, 1.799], [1.259, 5.088, 2.313], [3.777, 0.727, 2.313], [2.518, 2.907, 2.313], [3.777, 5.088, 2.313], [6.294, 0.727, 2.313], [5.036, 2.907, 2.313], [-1.259, 5.088, 2.313], [1.259, 0.727, 2.313], [0.0, 2.907, 2.313], [1.262, 5.088, 3.856], [3.778, 0.727, 3.855], [2.52, 2.907, 3.855], [3.779, 5.087, 3.854], [6.296, 0.727, 3.857], [5.038, 2.907, 3.856], [-1.258, 5.088, 3.855], [1.261, 0.728, 3.858], [0.001, 2.905, 3.858], [5.037, 1.456, 4.366], [-1.259, 3.633, 4.366], [0.001, 5.814, 4.363], [3.778, 3.635, 4.364], [-2.52, 5.813, 4.364], [1.262, 3.633, 4.365], [0.001, 1.452, 4.371], [2.524, 5.813, 4.364], [2.52, 1.456, 4.367], [0.002, 5.814, 5.903], [5.04, 1.455, 5.917], [-1.257, 3.632, 5.917], [2.518, 1.456, 5.917], [3.779, 3.635, 5.92], [1.262, 3.632, 5.916], [2.525, 5.813, 5.914], [-2.52, 5.814, 5.914], [0.002, 1.454, 5.926], [5.043, 0.0, 6.399], [0.002, 4.356, 6.403], [2.513, 0.001, 6.4], [3.779, 2.186, 6.417], [1.258, 2.18, 6.425], [-1.255, 2.18, 6.425], [0.002, 0.003, 6.424], [-2.519, 4.359, 6.419], [2.523, 4.358, 6.419], [5.037, -0.003, 7.973], [2.523, -0.002, 7.971], [0.004, 4.363, 7.976], [3.779, 2.186, 8.006], [2.528, 4.356, 8.007], [5.032, 4.358, 8.007], [1.267, 2.183, 8.025], [6.291, 2.184, 8.026], [3.778, 6.531, 8.025], [1.242, 5.099, 8.394], [3.78, 0.702, 8.391], [-1.236, 5.099, 8.395], [6.272, 0.713, 8.471], [1.284, 0.712, 8.469], [0.002, 2.935, 8.475], [2.518, 2.906, 8.506], [5.038, 2.906, 8.505], [3.778, 5.088, 8.509], [0.0, 1.441, 10.379], [3.759, 1.585, 10.485], [2.001, 4.645, 10.489], [-2.022, 4.652, 10.487], [3.721, 3.635, 13.336], [5.646, 0.374, 13.489], [1.85, 0.355, 13.484], [-0.044, 3.605, 13.492], [-1.938, 4.694, 16.207], [-0.036, 1.44, 16.243], [1.855, 4.712, 16.184], [3.75, 1.457, 16.206], [3.747, 3.618, 19.06], [5.629, 0.329, 19.038], [-0.014, 3.634, 19.037], [1.863, 0.347, 19.002]]}}, {"contact_face": "(0001)", "contact_strains_percent": [4.8, 4.8], "area_angstrom2": 38.4, "formula": "C126Gd18", "electron_barrier_eV": 3.94, "hole_barrier_eV": 1.35, "interface_energy_J_per_m2": 1.91, "k_mesh": [6, 6, 1], "largest_force_eV_per_angstrom": 0.153, "relaxation_settled": true, "thickest_mixed_layer_angstrom": 0.0, "contact_atoms": 18, "contact_atoms_over_3.6_angstrom_from_the_semiconductors": 12, "structure_from_the_learned_potential": {"lattice_angstrom": [[-1.259, 6.541, 0.0], [-5.035, -4.361, 0.0], [2.166, 1.465, 35.269]], "species": ["Gd", "Gd", "Gd", "Gd", "Gd", "Gd", "C", "C", "C", "C", "C", "C", "C", "C", "C", "C", "C", "C", "C", "C", "C", "C", "C", "C", "C", "C", "C", "C", "C", "C", "C", "C", "C", "C", "C", "C", "C", "C", "C", "C", "C", "C", "C", "C", "C", "C", "C", "C", "C", "C", "C", "C", "C", "C", "C", "C", "C", "C", "C", "C", "C", "C", "C", "C", "C", "C", "C", "C", "C", "C", "C", "C", "C", "C", "C", "C", "C", "C", "C", "C", "C", "C", "C", "C", "C", "C", "C", "C", "C", "C", "C", "C", "C", "C", "C", "C", "C", "C", "C", "C", "C", "C", "C", "C", "C", "C", "C", "C", "C", "C", "C", "C", "C", "C", "C", "C", "C", "C", "C", "C", "C", "C", "C", "C", "C", "C", "C", "C", "C", "C", "C", "C", "Gd", "Gd", "Gd", "Gd", "Gd", "Gd", "Gd", "Gd", "Gd", "Gd", "Gd", "Gd"], "cartesian_positions_angstrom": [[-5.298, 0.728, -13.447], [-1.528, 1.452, -13.451], [-2.796, -2.174, -13.45], [-1.826, 3.744, -10.45], [-4.704, -3.587, -10.449], [-3.169, -0.141, -10.416], [-5.036, -1.447, -8.559], [-1.274, 0.721, -8.519], [-2.506, -1.467, -8.507], [-1.257, 5.118, -8.502], [-2.529, 2.899, -8.449], [-3.792, 0.751, -8.439], [-5.018, 2.911, -8.42], [-3.779, -0.726, -8.018], [-5.041, -2.9, -8.015], [-1.258, 3.643, -8.011], [-1.263, -0.725, -8.013], [-2.522, 1.458, -8.004], [-5.038, 1.461, -7.988], [-3.77, 3.636, -7.991], [-1.263, -0.718, -6.426], [-1.254, 3.644, -6.426], [-5.052, -2.895, -6.426], [-3.784, -0.732, -6.424], [-2.517, 1.451, -6.419], [-5.047, 1.454, -6.411], [-3.78, 3.645, -6.417], [-2.523, 4.368, -5.911], [-2.526, -0.002, -5.918], [-1.266, 2.191, -5.918], [-3.783, 2.184, -5.915], [-3.786, -2.177, -5.919], [-5.037, 0.003, -5.917], [-0.006, 0.009, -5.92], [-2.525, 4.365, -4.366], [-2.525, -0.001, -4.369], [-3.781, 2.181, -4.369], [-1.264, 2.181, -4.368], [-3.783, -2.182, -4.369], [-5.041, -0.002, -4.364], [-0.009, 0.002, -4.366], [-5.042, -1.456, -3.857], [-1.268, 5.087, -3.854], [-3.78, 0.727, -3.858], [-5.041, 2.907, -3.856], [-1.267, 0.728, -3.856], [-2.522, 2.91, -3.859], [-2.527, -1.452, -3.86], [-5.036, -1.454, -2.313], [-1.259, 5.088, -2.313], [-3.777, 0.727, -2.313], [-5.036, 2.907, -2.313], [-1.259, 0.727, -2.313], [-2.518, 2.907, -2.313], [-2.518, -1.454, -2.313], [-3.777, -0.727, -1.799], [-5.036, 1.454, -1.799], [-2.518, 1.454, -1.799], [-3.777, 3.634, -1.799], [-5.036, -2.907, -1.799], [-1.259, 3.634, -1.799], [-1.259, -0.727, -1.799], [-3.777, -0.727, -0.257], [-5.036, 1.454, -0.257], [-2.518, 1.454, -0.257], [-3.777, 3.634, -0.257], [-5.036, -2.907, -0.257], [-1.259, 3.634, -0.257], [-1.259, -0.727, -0.257], [-2.518, 0.0, 0.257], [-3.777, 2.18, 0.257], [-1.259, 2.18, 0.257], [-2.518, 4.361, 0.257], [-3.777, -2.18, 0.257], [-5.036, 0.0, 0.257], [-1.259, 6.541, 0.257], [-2.518, 0.0, 1.799], [-3.777, 2.18, 1.799], [-1.259, 2.18, 1.799], [-2.518, 4.361, 1.799], [-3.777, -2.18, 1.799], [-5.036, 0.0, 1.799], [-1.259, 6.541, 1.799], [-1.259, 0.727, 2.313], [-2.518, 2.907, 2.313], [-5.036, -1.454, 2.313], [-1.259, 5.088, 2.313], [-2.518, -1.454, 2.313], [-3.777, 0.727, 2.313], [-5.036, 2.907, 2.313], [-1.258, 0.725, 3.855], [-2.518, 2.91, 3.86], [-5.034, -1.452, 3.859], [-1.264, 5.086, 3.859], [-2.518, -1.45, 3.854], [-3.78, 0.724, 3.853], [-5.037, 2.911, 3.851], [-3.776, 3.629, 4.366], [-5.04, 1.455, 4.367], [-1.261, -0.72, 4.366], [-3.776, -0.728, 4.365], [-5.034, -2.905, 4.369], [-2.52, 1.456, 4.367], [-1.259, 3.633, 4.367], [-3.776, 3.635, 5.915], [-2.526, 1.453, 5.92], [-1.26, 3.635, 5.912], [-3.773, -0.729, 5.911], [-5.038, 1.456, 5.913], [-1.262, -0.722, 5.917], [-5.038, -2.905, 5.92], [-2.525, 4.369, 6.42], [-5.028, 0.003, 6.41], [-1.267, 2.176, 6.411], [-3.79, 2.183, 6.424], [-3.768, -2.185, 6.422], [-0.002, 0.006, 6.426], [-2.518, -0.0, 6.425], [-5.042, -0.002, 7.984], [-1.266, 2.184, 7.985], [-2.521, 4.361, 8.008], [-3.787, 2.178, 8.015], [-3.776, -2.18, 8.014], [-2.526, 0.003, 8.012], [-0.003, 0.004, 8.024], [-5.056, -1.452, 8.423], [-1.249, 5.067, 8.444], [-2.509, 2.917, 8.454], [-3.785, 0.703, 8.503], [-2.512, -1.444, 8.518], [-1.284, 0.746, 8.51], [-5.043, 2.912, 8.564], [-0.691, -0.622, 10.407], [-3.27, 2.077, 10.455], [-4.153, -1.506, 10.474], [-3.567, 4.373, 13.464], [-4.83, 0.734, 13.469], [-1.037, 1.46, 13.472], [-4.404, -1.444, 16.243], [-1.884, 5.822, 16.247], [-3.144, 2.189, 16.24], [-1.049, 1.468, 19.046], [-3.564, 4.374, 19.048], [-4.824, 0.742, 19.052]]}, "structure_relaxed_in_r2scan": {"lattice_angstrom": [[-1.259, 6.541, 0.0], [-5.035, -4.361, 0.0], [2.206, 1.441, 35.128]], "species": ["Gd", "Gd", "Gd", "Gd", "Gd", "Gd", "C", "C", "C", "C", "C", "C", "C", "C", "C", "C", "C", "C", "C", "C", "C", "C", "C", "C", "C", "C", "C", "C", "C", "C", "C", "C", "C", "C", "C", "C", "C", "C", "C", "C", "C", "C", "C", "C", "C", "C", "C", "C", "C", "C", "C", "C", "C", "C", "C", "C", "C", "C", "C", "C", "C", "C", "C", "C", "C", "C", "C", "C", "C", "C", "C", "C", "C", "C", "C", "C", "C", "C", "C", "C", "C", "C", "C", "C", "C", "C", "C", "C", "C", "C", "C", "C", "C", "C", "C", "C", "C", "C", "C", "C", "C", "C", "C", "C", "C", "C", "C", "C", "C", "C", "C", "C", "C", "C", "C", "C", "C", "C", "C", "C", "C", "C", "C", "C", "C", "C", "C", "C", "C", "C", "C", "C", "Gd", "Gd", "Gd", "Gd", "Gd", "Gd", "Gd", "Gd", "Gd", "Gd", "Gd", "Gd"], "cartesian_positions_angstrom": [[-5.302, 0.71, -13.436], [-1.543, 1.474, -13.428], [-2.802, -2.167, -13.437], [-1.882, 3.758, -10.463], [-4.736, -3.547, -10.461], [-3.236, -0.141, -10.457], [-5.034, -1.455, -8.518], [-1.274, 0.719, -8.49], [-2.506, -1.47, -8.484], [-1.254, 5.108, -8.479], [-2.526, 2.89, -8.418], [-3.791, 0.745, -8.412], [-5.014, 2.905, -8.401], [-3.778, -0.731, -8.012], [-5.039, -2.906, -8.011], [-1.253, 3.634, -8.01], [-1.261, -0.729, -8.015], [-2.518, 1.451, -8.006], [-5.039, 1.456, -7.991], [-3.772, 3.632, -7.998], [-1.262, -0.73, -6.42], [-1.259, 3.634, -6.42], [-5.038, -2.908, -6.419], [-3.776, -0.728, -6.421], [-2.517, 1.447, -6.413], [-5.04, 1.455, -6.409], [-3.774, 3.638, -6.411], [-2.518, 4.362, -5.914], [-2.516, -0.005, -5.916], [-1.26, 2.176, -5.922], [-3.776, 2.18, -5.914], [-3.775, -2.179, -5.921], [-5.038, 0.001, -5.92], [-0.006, -0.003, -5.92], [-2.514, 4.359, -4.364], [-2.52, -0.005, -4.365], [-3.779, 2.179, -4.367], [-1.258, 2.18, -4.367], [-3.78, -2.18, -4.369], [-5.036, -0.001, -4.368], [-0.004, 0.004, -4.369], [-5.037, -1.454, -3.855], [-1.259, 5.09, -3.856], [-3.777, 0.726, -3.856], [-5.037, 2.907, -3.856], [-1.263, 0.726, -3.856], [-2.519, 2.904, -3.856], [-2.518, -1.458, -3.857], [-5.036, -1.454, -2.313], [-1.259, 5.088, -2.313], [-3.777, 0.727, -2.313], [-5.036, 2.907, -2.313], [-1.259, 0.727, -2.313], [-2.518, 2.907, -2.313], [-2.518, -1.454, -2.313], [-3.777, -0.727, -1.799], [-5.036, 1.454, -1.799], [-2.518, 1.454, -1.799], [-3.777, 3.634, -1.799], [-5.036, -2.907, -1.799], [-1.259, 3.634, -1.799], [-1.259, -0.727, -1.799], [-3.777, -0.727, -0.257], [-5.036, 1.454, -0.257], [-2.518, 1.454, -0.257], [-3.777, 3.634, -0.257], [-5.036, -2.907, -0.257], [-1.259, 3.634, -0.257], [-1.259, -0.727, -0.257], [-2.518, 0.0, 0.257], [-3.777, 2.18, 0.257], [-1.259, 2.18, 0.257], [-2.518, 4.361, 0.257], [-3.777, -2.18, 0.257], [-5.036, 0.0, 0.257], [-1.259, 6.541, 0.257], [-2.518, 0.0, 1.799], [-3.777, 2.18, 1.799], [-1.259, 2.18, 1.799], [-2.518, 4.361, 1.799], [-3.777, -2.18, 1.799], [-5.036, 0.0, 1.799], [-1.259, 6.541, 1.799], [-1.259, 0.727, 2.313], [-2.518, 2.907, 2.313], [-5.036, -1.454, 2.313], [-1.259, 5.088, 2.313], [-2.518, -1.454, 2.313], [-3.777, 0.727, 2.313], [-5.036, 2.907, 2.313], [-1.258, 0.727, 3.857], [-2.516, 2.908, 3.856], [-5.037, -1.453, 3.856], [-1.258, 5.087, 3.856], [-2.519, -1.452, 3.856], [-3.776, 0.726, 3.856], [-5.034, 2.909, 3.855], [-3.776, 3.634, 4.365], [-5.035, 1.456, 4.366], [-1.258, -0.727, 4.366], [-3.777, -0.728, 4.366], [-5.033, -2.907, 4.367], [-2.519, 1.454, 4.367], [-1.259, 3.635, 4.37], [-3.776, 3.636, 5.92], [-2.517, 1.451, 5.919], [-1.258, 3.636, 5.918], [-3.772, -0.726, 5.917], [-5.034, 1.457, 5.918], [-1.263, -0.723, 5.918], [-5.036, -2.909, 5.92], [-2.52, 4.365, 6.413], [-5.028, 0.004, 6.408], [-1.26, 2.177, 6.409], [-3.776, 2.18, 6.42], [-3.773, -2.18, 6.42], [-0.004, 0.0, 6.421], [-2.518, 0.001, 6.421], [-5.033, -0.002, 7.991], [-1.263, 2.184, 7.996], [-2.518, 4.364, 8.007], [-3.783, 2.181, 8.011], [-3.773, -2.181, 8.011], [-2.517, 0.003, 8.016], [0.002, 0.006, 8.013], [-5.057, -1.451, 8.398], [-1.244, 5.071, 8.412], [-2.509, 2.924, 8.421], [-3.782, 0.708, 8.478], [-2.504, -1.444, 8.491], [-1.27, 0.745, 8.483], [-5.038, 2.91, 8.518], [-0.581, -0.602, 10.458], [-3.185, 2.06, 10.469], [-4.101, -1.553, 10.463], [-3.54, 4.346, 13.428], [-4.814, 0.743, 13.439], [-1.022, 1.446, 13.44], [-4.354, -1.461, 16.162], [-1.837, 5.81, 16.186], [-3.12, 2.168, 16.173], [-1.044, 1.451, 18.949], [-3.56, 4.362, 18.975], [-4.796, 0.735, 18.96]]}}], "run_times": ["structure search with the learned potential PET-MAD, 2 runs (144 to 204 atoms): 970 to 1,477 s each on 16 vCPUs (AMD EPYC).", "r²SCAN relaxation in our DFT code, 2 runs (144 to 204 atoms): 557 to 964 s each on 16 vCPUs (Intel Xeon).", "r²SCAN single point in our DFT code, 2 runs (144 to 204 atoms): 219 to 528 s each on 16 vCPUs (AMD EPYC, Intel Xeon)."]}